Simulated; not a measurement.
{"formula": "MnZr2S4", "space_group": "C2/m", "property": "Bader charges", "method": {"name": "r²SCAN, with Bader's analysis of the density", "program": "our DFT code", "known_error": "In our tests on over 100 crystals, our DFT code's and VASP's mean charges of an element differed by 0.01 e in the median, and by about 0.3 e at most, in perchlorates, where our DFT code's match a calculation with all the electrons."}, "notes": ["Sites are numbered by element in the order of the structure's list, and are given only where an element's atoms differ by 0.05 e or more.", "A Bader charge is not an oxidation state: in a salt it's usually smaller, and in an alloy it also counts how the atoms share the space.", "Our own script averages the atoms' charges, and gives any maximum of the density on a bond between two like atoms of a non-metal or metalloid to those atoms.", "Electrons between the atoms, as in an electride, count as an atom's unless the density has a maximum there.", "The remaining notes are on the crystal's structure and ground state.", "Without a U, r²SCAN can turn an insulating sulfide or selenide with moments into a metal, as r²SCAN did GaV₄S₈ in our tests, though most such metals had no gap in HSE06 either.", "r²SCAN can give a metal moments that are too large, or that the real one lacks, and can choose the wrong order."], "caution": "The crystal's structure or ground state is in some doubt; see the notes after the results.", "structure": {"cell": {"a": 13.669, "b": 3.607, "c": 6.259, "beta": 116.86}, "sites": [["Mn", "2a", 0, 0, 0], ["Zr", "4i", 0.2557, 0, 0.2466], ["S", "4i", 0.1202, 0, 0.7943], ["S", "4i", 0.375, 0, 0.7121]], "relaxed_in": "r²SCAN", "starting_structure": "a calculated one from the Alexandria database"}, "values": {"mean_charges_e": {"Mn": 1.19, "Zr": 1.93, "S": -1.26}, "charges_of_unlike_sites_e": {"S1": -1.23, "S2": -1.3}, "mean_basin_volumes_Å3": {"Mn": 11.2, "Zr": 13.1, "S": 25.1}}, "ground_state": {"method": "r²SCAN", "program": "our DFT code", "energy_above_hull_meV_per_atom": 30, "magnetic_order": "antiferromagnetic"}, "notes_on_the_results": {"notes": ["The remaining notes are on the crystal's structure and ground state.", "Learned potentials relaxed some other structures of this formula and put them higher, and DFT didn't calculate them, so one may still be lower."]}, "run_times": {"this_property": ["Our DFT code, r²SCAN single point with Bader charges (14 atoms, 384 k-points, spin-polarised): 60 s on 16 vCPUs (AMD EPYC)."]}}